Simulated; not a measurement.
{"formula": "LuFeO3", "space_group": "Pnma", "property": "effective masses", "method": {"name": "r²SCAN+U without spin–orbit coupling or phonons, as the bare bands' conductivity masses, averaged over each edge's carriers at 300 K", "program": "The DFT code and BoltzTraP2 26.3.1"}, "notes": ["A carrier's mass is the harmonic mean over directions.", "The distance to the next band is the least at one k-point, among the states within 0.1 eV of the edge.", "r²SCAN puts lutetium's filled 4f level too high, so it may form the valence top here or mix into it, where a real crystal's doesn't.", "The moments are held in their order, which a real crystal may have lost at 300 K. Another order, even of nearly the same energy, can halve or double a heavy mass.", "These masses can depend strongly on the U, and with the same U two codes differed by a quarter in one of our tests. Real carriers in such a crystal may hop as small polarons, which are left out.", "Coordinates of k are in the reciprocal axes of the conventional cell.", "The remaining notes are on the crystal's structure and ground state.", "In our tests on oxides, the gap in r²SCAN with a U missed measured ones by 0.5 eV on average, and was about as often too wide as too narrow.", "r²SCAN+U can choose the wrong magnetic order, or give one to a crystal that really has none."], "caution": "Some of these results are doubtful; see the notes after them.", "values": {"electron_mass_mₑ": 4.0, "electron_masses_by_direction_mₑ": {"along a": 2.4, "along c": 5.1, "along b": 7.3}, "electron_density_of_states_mass_mₑ": 3.5, "effective_density_of_conduction_states_at_300_K_per_cm3": 1.6e+20, "conduction_bottom_at": "zone-boundary point k = (0, 0.5, 0.5)", "distance_to_the_next_conduction_band_of_its_spin_eV": 0.0, "hole_mass_mₑ": 3.5, "hole_masses_by_direction_mₑ": {"along a": 2.4, "along c": 3.0, "along b": 8.2}, "hole_density_of_states_mass_mₑ": 10, "effective_density_of_valence_states_at_300_K_per_cm3": 8e+20, "valence_top_at": "zone-boundary point k = (0, 0.5, 0.5)", "distance_to_the_next_valence_band_of_its_spin_eV": 0.0}, "structure": {"cell": {"a": 5.553, "b": 7.588, "c": 5.204}, "sites": [["Lu", "4c", 0.0717, 0.25, 0.478], ["Fe", "4a", 0, 0, 0], ["O", "4c", 0.4519, 0.25, 0.6244], ["O", "8d", 0.1933, 0.5633, 0.6896]], "relaxed_in": "r²SCAN+U (U = 2.5 eV on Fe)", "starting_structure": "a measured one from the Crystallography Open Database"}, "ground_state": {"method": "r²SCAN+U", "program": "dft", "energy_above_hull_meV_per_atom": 0, "magnetic_order": "antiferromagnetic"}, "notes_on_the_results": {"on_the_method": {"known_error": "We have no test on magnets or on bands as narrow as its electrons' and holes', whose masses depend strongly on the functional and the U, and whose real carriers often hop as small polarons."}}, "run_times": {"this_property": ["r²SCAN+U single point with band energies, 8 runs (20 atoms, 200 k-points, spin-polarised): from 28 s (bands at 45 k-points) to 68 s (bands at 287 k-points) on 16 vCPUs (AMD EPYC), summing to 6.2 min.", "BoltzTraP2, band interpolation and Boltzmann transport (20 atoms, 20 bands, 631 irreducible k-points): 50 s on 4 vCPUs (AMD EPYC).", "Together these used 1.7 vCPU-hours."]}}